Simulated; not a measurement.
{"film": "amorphous In–Ga–Zn oxide (In:Ga:Zn = 2:3:1)", "defect": "one added H", "method": "Plane-wave PAW DFT in VASP 6.6.1, with the potentials In_d, Ga_d_GW, Zn, O and H, at 450 eV, in a periodic amorphous cell of about 72 metal atoms, made self-consistent at the one k-point (¼, ¼, ¼). Each run begins with a rough one in PBEsol, which in a charged cell gives a BRMIX warning, as it starts from neutral atoms. Every run is a single point at a structure that r²SCAN relaxed in our DFT code, in a cell that a learned potential had quenched. A defect's structure is a minimum from a search about one site. It needn't be the lowest there, nor its charge the stable one. The cell has one defect for about 100 O, and a uniform background cancels any charge. Its O are matched to the perfect film's by the least movement, which also names any vacant site, and a distance from the defect is from the nearest of that site and its H. The O K edge is the absorption of X-rays by one O's 1s electron, in the dipole approximation, as the mean of three polarisations. The cell is made self-consistent, without spin, with a whole 1s electron or half of one taken from that O and from the cell, in the meta-GGA r²SCAN or LAK. With that density held, the empty levels are found at four special k-points. A line's energy is its level, plus the cost in total energy of the whole hole in the same functional, plus one constant for each method, which puts crystalline ZnO's highest peak at 537.6 eV, the median of seven published spectra, which span 1.1 eV. Lines are Gaussians, 1 eV wide at half height, and there are no vibrations or excitations of a second electron. Everything is for 528 to 548 eV. The edge is where the cross-section first reaches 0.25 Mb, the mean energy is weighted by it, and a peak is a maximum that stands out by 3% of the highest. An initial-state shift is the depth of r²SCAN's 1s level with no hole, less the mean in the perfect cell. For that, the levels of the half of the atoms that lie furthest from the defect are aligned with the perfect cell's. The O is the hydroxyl's, or at a vacancy the one within 4 Å whose level the vacancy changes most, up or down. It's compared with the O at the same site of the perfect film. A film's spectrum would be the mean over all its O. The initial-state shifts aren't corrected for the charged defect's periodic images or background. In, Ga and Zn count as bonded to O within 2.65, 2.35 and 2.5 Å, and to H within 2.45, 2.2 and 2.25, and H to O within 1.3.", "film's_making": "The film is modelled by 8 cubic, periodic and stoichiometric cells of 174 atoms, with no surface and no hydrogen of their own. A learned potential cooled each from a melt, at 10 K/ps from 1,900 to 700 K, at no pressure. r²SCAN relaxed the cells to zero pressure, though a cube keeps a shear stress of about 1 GPa, and aged them: it put a vacancy (neutral, and +2) or a proton at each O, or a hydride beside each metal atom, relaxed, undid that and relaxed again, and kept any form that was over 0.04 eV lower with no O–O or metal–metal bond. A wider search can still find lower ones. A sputtered or ALD film isn't made so, and its structure may differ.", "known_errors": "At three sites in r²SCAN with a whole hole, a 3×3×3 mesh in place of the four k-points changed the cross-section by 1% on average, and moved the edge and peaks by at most 0.1 eV, though a faint peak can come or go. No larger cell was tried, and no second code has repeated a spectrum.", "lab_check": "Six measured peaks of crystalline β-Ga₂O₃, In₂O₃ and Mg(OH)₂ were compared with our nearest ones. On the scale that we had fixed beforehand, from the highest peaks of ZnO and MgO, r²SCAN's with a whole hole were 1.0 eV off on average, or 30% of the peaks' spacing, which misses our bar of 15%. That matched different peaks of MgO, so after seeing the spectra we set the scale here on ZnO alone. On it the miss is 0.5 eV (15%) with a whole hole in either functional, which is no fresh test. Half a hole does as well on the oxides, but gives no separate first peak in the hydroxide. The heights weren't checked, and we found no measured spectrum of a film like these or of a defect.", "series": "O K edges: added H atoms in amorphous In–Ga–Zn oxide (In:Ga:Zn = 2:3:1)", "cell": {"name": "cell 5, site 122", "atoms_with_no_defect": "In24 Ga36 Zn12 O102", "side_Å": 12.95, "film's_density_g/cm³": 5.81}, "charge": "+1", "hydrogen_is": "a hydroxyl", "atoms_within_4_Å_of_the_defect_or_described_below,_by_their_numbers_in_this_cell,_xyz_in_Å": "H 174: 0.00 0.00 0.00; O 88: -0.63 0.46 0.60; O 156: 1.18 -0.59 -1.03; O 128: -0.03 -2.32 0.85; Ga 26: -2.41 0.82 0.06; Ga 25: 1.64 -1.97 0.17; Ga 36: 1.99 1.09 -1.31; Zn 70: -1.60 -2.19 -0.43; O 95: -2.45 -0.55 -1.25; In 4: -0.34 1.00 2.60; O 99: 0.83 2.49 -1.03; Zn 71: 0.03 -0.83 -2.72; O 129: -0.47 1.10 -3.10; Ga 37: -0.77 2.58 -1.98; O 137: -0.55 -2.61 -2.08; O 122: 1.91 0.77 2.70; O 82: -2.36 2.18 -1.16; O 100: -2.41 1.73 1.87; O 153: 3.40 1.18 -0.11; O 135: 3.08 -1.46 1.15; Ga 56: -0.41 -2.46 2.65; O 123: -0.58 -0.86 3.56; Ga 28: 3.35 0.43 1.59; O 165: -0.05 3.16 2.24", "O": "atom 88", "is": "a hydroxyl's O", "neighbours_(and_how_many_O_each_metal_has)": "Ga at 1.90 Å (5 O), In at 2.09 Å (6 O); H at 0.983 Å", "from_the_defect_Å": 0.98, "in_the_perfect_film": "Ga at 1.83 Å (5 O), Zn at 2.09 Å (5 O), In at 2.10 Å (6 O)", "moved_from_there_Å": 0.68, "initial-state_shift_in_r²SCAN_eV": 0.23, "of_which_the_change_from_the_perfect_film_eV": 1.03, "absorption_in_the_perfect_film": {"cross-section_in_Mb_at_every_0.5_eV_from_528_eV": {"r²SCAN, whole hole": "0.00 0.00 0.00 0.00 0.03 0.08 0.16 0.28 0.40 0.53 0.72 0.92 0.95 0.98 0.96 0.82 0.66 0.57 0.52 0.45 0.43 0.47 0.53 0.59 0.62 0.58 0.53 0.57 0.60 0.55 0.51 0.48 0.42 0.37 0.37 0.39 0.40 0.38 0.36 0.37 0.37", "r²SCAN, half a hole": "0.00 0.00 0.00 0.02 0.06 0.11 0.18 0.28 0.41 0.52 0.62 0.76 0.93 1.10 1.11 1.02 0.87 0.77 0.65 0.56 0.54 0.56 0.61 0.69 0.70 0.66 0.68 0.71 0.68 0.67 0.66 0.59 0.50 0.46 0.45 0.46 0.46 0.43 0.42 0.41 0.39", "LAK, whole hole": "0.00 0.00 0.00 0.01 0.04 0.10 0.18 0.29 0.39 0.51 0.70 0.90 0.95 0.98 0.94 0.78 0.63 0.56 0.50 0.42 0.41 0.46 0.51 0.56 0.59 0.56 0.52 0.57 0.62 0.56 0.50 0.45 0.40 0.36 0.35 0.38 0.38 0.37 0.35 0.36 0.35"}, "peaks_in_eV_(and_Mb)": {"r²SCAN, whole hole": "534.7 (0.99), 539.9 (0.62), 541.9 (0.60), 545.8 (0.40)", "r²SCAN, half a hole": "534.7 (1.12), 539.8 (0.71), 541.4 (0.71)", "LAK, whole hole": "534.6 (0.99), 540.0 (0.59), 541.9 (0.62), 545.9 (0.38)"}, "edge_eV": {"r²SCAN, whole hole": 531.39, "r²SCAN, half a hole": 531.37, "LAK, whole hole": 531.34}, "mean_energy_eV": {"r²SCAN, whole hole": 538.62, "r²SCAN, half a hole": 538.83, "LAK, whole hole": 538.58}}, "absorption_with_the_defect": {"cross-section_in_Mb_at_every_0.5_eV_from_528_eV": {"r²SCAN, whole hole": "0.00 0.00 0.00 0.00 0.00 0.00 0.00 0.00 0.01 0.04 0.10 0.21 0.37 0.60 0.78 0.69 0.58 0.68 0.83 0.94 1.11 1.15 1.07 1.03 0.98 0.86 0.76 0.66 0.63 0.64 0.63 0.57 0.52 0.51 0.45 0.38 0.36 0.37 0.38 0.35 0.32", "r²SCAN, half a hole": "0.00 0.00 0.00 0.00 0.00 0.00 0.00 0.01 0.03 0.06 0.12 0.19 0.32 0.52 0.66 0.62 0.57 0.64 0.68 0.70 0.78 0.79 0.79 0.89 1.00 1.12 1.12 1.07 1.07 1.04 0.92 0.80 0.77 0.70 0.55 0.47 0.46 0.48 0.46 0.42 0.38", "LAK, whole hole": "0.00 0.00 0.00 0.00 0.00 0.00 0.00 0.00 0.01 0.04 0.09 0.18 0.33 0.53 0.75 0.75 0.63 0.68 0.83 0.92 1.11 1.20 1.08 1.00 0.95 0.81 0.72 0.63 0.59 0.61 0.61 0.58 0.53 0.51 0.48 0.40 0.36 0.37 0.38 0.35 0.32"}, "peaks_in_eV_(and_Mb)": {"r²SCAN, whole hole": "535.1 (0.78), 538.3 (1.16)", "r²SCAN, half a hole": "535.1 (0.66), 540.7 (1.14)", "LAK, whole hole": "535.2 (0.79), 538.4 (1.21)"}, "edge_eV": {"r²SCAN, whole hole": 533.65, "r²SCAN, half a hole": 533.75, "LAK, whole hole": 533.75}, "mean_energy_eV": {"r²SCAN, whole hole": 539.94, "r²SCAN, half a hole": 540.62, "LAK, whole hole": 539.97}}, "change_from_the_perfect_film_eV": {"edge": {"r²SCAN, whole hole": 2.25, "r²SCAN, half a hole": 2.38, "LAK, whole hole": 2.41}, "mean energy": {"r²SCAN, whole hole": 1.31, "r²SCAN, half a hole": 1.79, "LAK, whole hole": 1.38}}, "run_times": ["r²SCAN ground state, with core levels and field gradients, in VASP, 2 runs (174 to 175 atoms): 754 to 768 s each on 16 vCPUs (AMD EPYC, Intel Xeon).", "r²SCAN single point with a core hole, and its absorption at that density, in VASP, 2 runs (174 to 175 atoms): 2,292 to 2,408 s each on 16 vCPUs (AMD EPYC, Intel Xeon).", "r²SCAN single point with half a core hole, and its absorption at that density, in VASP, 2 runs (174 to 175 atoms): 2,063 to 2,519 s each on 16 vCPUs (AMD EPYC, Intel Xeon).", "LAK single point with a core hole, and its absorption at that density, in VASP, 2 runs (174 to 175 atoms): 2,297 to 2,487 s each on 16 vCPUs (AMD EPYC).", "LAK ground state, with core levels and field gradients, in VASP, 2 runs (174 to 175 atoms): 1,080 to 1,370 s each on 16 vCPUs (AMD EPYC, Intel Xeon)."]}